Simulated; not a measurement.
{"formula": "Li3NbO4", "space_group": "P2/c", "property": "point defect", "of": {"defect": "C on O's site", "site": ["O", "4g", 0.2749, 0.3901, 0.4976]}, "method": {"name": "r²SCAN supercell at one k-point, searched from several starting structures in PBEsol, relaxed in VASP, given its energies by single points in our DFT code, corrected for its size, and set against HSE06's band edges", "program": "VASP 6.6.1 for the supercells' structures, with our DFT code for their energies, our DFT code for the band edges and the permittivity, and pydefect 0.10.1 for the correction", "known_error": "Twenty-four acceptors' levels were 0.26 eV from measured ones on average, and mostly too deep; formation energies were 0.5 eV off for Schottky and Frenkel pairs, nearly all in halides, and a like calculation of neutral oxygen vacancies was 0.8 eV off. All those tests but the oxygen vacancies' had VASP's energies for the supercells, and not our DFT code's. The cells weren't relaxed again in our DFT code, which would usually change the energies only slightly. A capture's relaxation and emission peak are more sensitive to that."}, "notes": ["No charge more positive than +4 was calculated, though it may reach one, so a level may be missing, and the formation energy too high. Only the nearest neighbours are listed, so longer bonds may be left out. In such a compound of Nb, HSE06's gap may be too wide as well as too narrow, and the levels' depths err with it. The edges' error also passes into the formation energies of charged states, and of those with a shallow or localised carrier.", "The remaining notes are on the crystal's structure and ground state.", "In a wide-gap oxide of Ti, V, Nb, Ta, Mo or W, the gap in r²SCAN is typically 0 to 15% below the measured edge of absorption, by our tests."], "structure": {"cell": {"a": 5.11, "b": 6.009, "c": 5.109, "beta": 108.78}, "sites": [["Li", "2e", 0, 0.0884, 0.25], ["Li", "2e", 0, 0.6283, 0.25], ["Li", "2f", 0.5, 0.8713, 0.25], ["Nb", "2f", 0.5, 0.3416, 0.25], ["O", "4g", 0.257, 0.136, 0.0172], ["O", "4g", 0.2749, 0.3901, 0.4976]], "relaxed_in": "r²SCAN", "starting_structure": "a calculated one from the Open Quantum Materials Database"}, "values": {"host_band_gap_eV": 5.48, "stable_charges": [4, -2], "further_charges_may_be_stable": true, "transition_levels": [{"charges": "+4/-2", "above_valence_band_eV": 3.16, "below_conduction_band_eV": 2.32}], "formation_energy_with_fermi_level_at_valence_band_top_eV": {"+4": null, "+3": -4.47, "+2": null, "+1": 1.73, "0": 4.86, "-1": 7.87, "-2": 10.88}, "formation_energy_with_fermi_level_in_mid_gap_eV": null, "growth_for_these_energies": {"favours_the_defect": "most", "chemical_potentials_from_elements_at_0_K_eV": {"C": 0.0, "O": -4.1}, "in_equilibrium_with": ["elemental C", "solid Li₈Nb₂O₉ from the Materials Project", "solid Nb₆C₅ from the Materials Project"]}, "capture_of_a_carrier": {"charge_before": -2, "captures": "hole", "zero_phonon_line_eV": 3.01, "relaxation_energy_eV": 1.06, "mean_phonon_energy_meV": 68, "huang_rhys_factor": null, "classical_barrier_to_nonradiative_capture_eV": null, "emission_peak_if_radiative_eV": 1.95, "emission_width_at_300_K_eV": 0.68}}, "ground_state": {"method": "r²SCAN", "program": "our DFT code", "energy_above_hull_meV_per_atom": 6, "magnetic_order": "none"}, "notes_on_the_results": {"notes": ["Charges from +4 to −2 were calculated, in a supercell of 96 atoms whose images lie 9.8 Å apart. There, at one mean-value k-point, away from Γ, VASP relaxed 27 defect structures with PBEsol, and then, with r²SCAN, the best at each charge that the defect held. A relaxation stops, often at its first step in the second functional, once it is predicted to gain under 4 meV more in the first or 8 meV in the second, and that gain is counted. One that runs out of steps may have up to 50 meV left. The size correction (after Kumagai and Oba) uses a static permittivity of 15 to 29 by axis. Of two sites it is on the one that is lowest at a charge of −2, by 1.28 eV in PBEsol. Its other charges were started only there, and on another site its levels may differ.", "Aligned by the mean electrostatic potential, HSE06's valence-band top lies 0.76 eV below r²SCAN's, and its conduction-band bottom 0.40 eV above r²SCAN's, whose gap is 4.32 eV with the supercell's settings. Unless it is said below, a deep level stays put while those edges move, so its depth changes by that edge's shift.", "The formation energies and levels are from single points in our DFT code with r²SCAN, at the same k-point, on the structures that VASP relaxed: the perfect cell's and the defect's at charges of +4, +3, +2, +1, 0, −1 and −2. The elements' energies are our DFT code's too, as the chemical potentials are. The structures, the spins, the orbitals that decide which states count and the relaxation that follows a capture are VASP's. So are r²SCAN's own gap and band edges above, and the energy by which the perfect crystal traps a carrier, which therefore compares only roughly with the energies here.", "The level (+4/−2) takes more than one electron at once, but a charge between may be stable, so a negative U isn't shown.", "At a charge of −2, it has 2 Nb at 1.92 to 2.00 Å and 4 Li at 2.16 to 2.28 Å, where O had 2 Nb at 1.99 to 2.15 Å and 4 Li at 2.12 to 2.39 Å. At a charge of +4, it has 2 O at 1.32 Å and 2 Li at 2.17 to 2.24 Å, where O had 2 Nb at 1.99 to 2.15 Å and 4 Li at 2.12 to 2.39 Å (of which 2 Li are now 2.66 to 3.34 Å away and 2 Nb are now 2.69 to 3.61 Å away), and lies 1.5 Å off the site, and one O atom has moved 1.0 Å towards the defect's site.", "At a charge of +2 it or the atoms near it can rearrange, but the best such structure that was found didn't come out stable: it has 1 O at 1.29 Å and 2 Nb at 2.07 Å, where O had 2 Nb at 1.99 to 2.15 Å and 4 Li at 2.12 to 2.39 Å (of which 4 Li are now 2.73 to 3.81 Å away), and lies 1.5 Å off the site.", "At a charge of −2 the defect can capture a hole from the valence-band top, which frees 3.01 eV. The atoms then move, by 1.7 amu^½ Å in mass-weighted distance, and give 1.06 eV to phonons, so the emission peaks at 1.95 eV. Of that relaxation, 0.43 eV is the correction for the cell's size, mostly for the ions' polarisation beyond it. The motion and its forces are only those within the cell. By the forces that set off that motion, the phonons' mean energy is 68 meV. That makes the band 0.63 eV wide at half its height in the cold, and 0.68 eV at 300 K. The classical barrier to capture and the Huang–Rhys factor are too sensitive to the small forces that were left on the initial structure to be given. Any error in HSE06's gap passes into these energies. This capture is at the level (−1/−2), 3.01 eV above the valence-band top and 2.47 eV below the conduction-band bottom. That isn't among the levels above, since the state at a charge of −1 misses being stable by 0.16 eV where it comes nearest. In that state, with one unpaired electron and 53% of the atoms' spin on one C, it has 2 Nb at 2.02 to 2.11 Å and 4 Li at 2.18 to 2.26 Å, where O had 2 Nb at 1.99 to 2.15 Å and 4 Li at 2.12 to 2.39 Å. Stiff modes rule the phonons' mean energy, so a Huang–Rhys factor made from it would be a lower bound. The hole is taken from its band's edge, though by this method it first traps itself in this crystal, by 0.72 eV, which would lower the zero-phonon line by as much. In our tests in GaN, this method's emission peaks were 0.15 to 0.9 eV too low.", "O₂ is taken as no richer than at 1000 K and 1 bar, and all else is at 0 K. With the Fermi level near enough to the valence-band top, or less than 0.04 eV below the conduction-band bottom, its energy is below zero, so it would form until it had pushed the Fermi level back.", "At one or more charges, the potentials at the distant atoms, on which the correction for the supercell's size is aligned, disagree among themselves. So that correction is unusually uncertain there, and the values that it's likeliest to spoil aren't given.", "With two or more holes, this defect may have a lower structure than the search found, since the atoms around it can then bond or move in more ways than were tried. So the values that this is likeliest to change aren't given, and the others are for the structures that were found.", "The remaining notes are on the crystal's structure and ground state.", "The crystal lies 6 meV per atom above another structure of this formula, a measured one (COD 2009724) in space group I-43m."]}, "run_times": {"this_property": ["Our DFT code, r²SCAN single point (16 atoms, 60 k-points): 5 s on 4 vCPUs (Intel Xeon).", "Our DFT code, HSE06 single point with band energies (16 atoms, 45 k-points, bands at 6 k-points): 29 s on 16 vCPUs (AMD EPYC).", "Our DFT code, r²SCAN single point with band energies (16 atoms, 144 k-points, bands at 4 k-points): 9 s on 4 vCPUs (Intel Xeon).", "Our DFT code, r²SCAN DFPT Γ-point phonons, permittivity and Born charges with their ground state (16 atoms, 60 k-points, further k-points of its own for the field's response): 24 s on 16 vCPUs (AMD EPYC).", "pydefect, finite-size charge corrections, 29 runs: 2 to 3 s each on 4 vCPUs, summing to 65 s.", "Our DFT code, r²SCAN single point, 8 runs (96 atoms, 1 k-point): from 22 s to 2.0 min (spin-polarised, charged cell) on 4 vCPUs (Intel Xeon), summing to 10 min.", "Its runs, timed or not, include those on the perfect crystal, and any on an element, but not those behind its hull of competing phases."]}}